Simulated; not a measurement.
{"formula": "Nb2Ir2InSb", "space_group": "I-42d", "property": "lattice thermal conductivity", "of": {"temperature_K": 600}, "method": {"name": "the phonons' Boltzmann equation with three-phonon, four-phonon and isotope scattering, and wave-like tunnelling between branches, on forces from r²SCAN", "program": "The DFT code, phono3py 4.13 and FourPhonon 1.3, with our own scripts for the force constants", "known_error": "In our test of r²SCAN near 300 K on 44 crystals that are bonded in three dimensions, it lay typically 13% above single crystals' measured values and 50% above polycrystals', and one in ten was off by a factor of 2."}, "notes": ["The crystal is taken as perfectly ordered, and any mixing of its elements on one kind of site, as in a solid solution, would usually lower the conductivity, and greatly if their masses differ widely.", "The conductivity is a mean over directions, for the perfect lattice as it is at 0 K, whether or not that survives to this temperature.", "The force constants were fitted to the forces in 118 randomly displaced supercells, with Born charges found by perturbation theory with r²SCAN.", "The strongest bonds set the cubic forces' share, which says little of a loosely held atom.", "The carriers' medians are weighted by the heat that each mode carries, and that of the free path needn't be the product of the other two. These medians follow whichever modes still carry the heat, so more scattering can raise them.", "Branches are counted from the lowest at each wavevector.", "The phonons' mesh has 810 wavevectors, and a listed mode's share of the heat is that of all its equivalent wavevectors together. The modes nearest Γ also stand for the longer waves that the mesh misses, so their shares, and those of the lowest frequencies, depend on the mesh.", "Tunnelling between branches is in the conductivity, and is left out of the shares of the heat and of the medians.", "Wavevectors q are in the reciprocal axes of the conventional cell.", "The values leave out spin–orbit coupling.", "The remaining notes are on the crystal's structure and ground state.", "In an intermetallic compound, boride, carbide or silicide of a transition metal, the gap in r²SCAN can be too wide as well as too narrow."], "structure": {"cell": {"a": 6.198, "c": 12.418}, "sites": [["Nb", "8c", 0, 0, 0.2465], ["Ir", "8d", 0.2589, 0.25, 0.125], ["In", "4a", 0, 0, 0], ["Sb", "4b", 0, 0, 0.5]], "relaxed_in": "r²SCAN", "starting_structure": "a calculated one from the Open Quantum Materials Database"}, "values": {"conductivity_W_per_m_K": 7.4, "conductivity_by_axis_W_per_m_K": {"a": 7.5, "b": 7.5, "c": 7.2}, "isotopically_pure_conductivity_W_per_m_K": 7.4, "conductivity_in_100_nm_grains_W_per_m_K": 4.9, "conductivity_by_axis_within_one_100_nm_grain_W_per_m_K": {"a": 5.0, "b": 5.0, "c": 4.7}, "frequency_below_which_heat_is_carried_in_100_nm_grains_cm-1": {"50%": 77, "90%": 170}, "percent_of_heat_by_the_lowest_three_branches_in_100_nm_grains": 57, "lattice_thermal_diffusivity_mm2_per_s": 3.6, "isochoric_heat_capacity_MJ_per_m3_K": 2.05, "heat_carriers": {"median_free_path_nm": 39, "median_speed_km_per_s": 2.5, "median_lifetime_ps": 13, "percent_of_heat_capacity_that_carries_half_the_heat": 1.6}, "frequency_below_which_heat_is_carried_cm-1": {"50%": 60, "90%": 152}, "percent_of_heat_by_frequency_cm-1": {"0 to 20": 7, "20 to 40": 21, "40 to 60": 21, "60 to 80": 17, "80 to 100": 12, "100 to 120": 7, "120 to 140": 3, "140 to 160": 3, "160 to 180": 3, "180 to 200": 2, "over 200": 3}, "percent_of_heat_by_branch": {"1": 24, "2": 20, "3": 26, "4": 3, "5": 1, "6": 1, "7 to 36": 24}, "modes_that_carry_the_most_heat": [{"branch": 3, "at": "q = (1/9, 0, 0)", "equivalent_wavevectors": 4, "frequency_cm-1": 30, "speed_km_per_s": 4.9, "lifetime_ps": 88, "percent_of_heat": 5.0}, {"branch": 3, "at": "q = (1/9, 0, 1/5)", "equivalent_wavevectors": 8, "frequency_cm-1": 40, "speed_km_per_s": 4.9, "lifetime_ps": 31, "percent_of_heat": 2.8}, {"branch": 3, "at": "q = (0, 0, 1/5)", "equivalent_wavevectors": 2, "frequency_cm-1": 27, "speed_km_per_s": 4.9, "lifetime_ps": 100, "percent_of_heat": 2.6}, {"branch": 2, "at": "q = (1/9, 0, 1/5)", "equivalent_wavevectors": 8, "frequency_cm-1": 21, "speed_km_per_s": 2.6, "lifetime_ps": 75, "percent_of_heat": 2.0}, {"branch": 1, "at": "q = (1/9, 0, 0)", "equivalent_wavevectors": 4, "frequency_cm-1": 16, "speed_km_per_s": 2.6, "lifetime_ps": 120, "percent_of_heat": 1.9}, {"branch": 2, "at": "q = (1/9, 0, 0)", "equivalent_wavevectors": 4, "frequency_cm-1": 16, "speed_km_per_s": 2.6, "lifetime_ps": 110, "percent_of_heat": 1.8}, {"branch": 3, "at": "q = (1/9, 1/9, 1/5)", "equivalent_wavevectors": 8, "frequency_cm-1": 50, "speed_km_per_s": 4.8, "lifetime_ps": 22, "percent_of_heat": 1.8}, {"branch": 1, "at": "q = (1/9, 0, 1/5)", "equivalent_wavevectors": 8, "frequency_cm-1": 20, "speed_km_per_s": 2.5, "lifetime_ps": 70, "percent_of_heat": 1.6}], "heat_capacity_weighted_anharmonic_linewidth_percent_of_frequency": 0.89, "cubic_forces_at_classical_thermal_displacements_percent_of_harmonic": 18, "four_phonon_percent_of_heat_carrying_phonons_scattering": 7, "tunnelling_percent_of_conductivity": 5}, "ground_state": {"method": "r²SCAN", "program": "dft", "energy_above_hull_meV_per_atom": 0, "magnetic_order": "none"}, "notes_on_the_results": {"notes": ["The conductivity would be 8% higher without four-phonon scattering, and 1% lower in the relaxation-time approximation.", "Our own correction for the longest sound waves, which phono3py's mesh samples poorly, gives 10% of the conductivity.", "The grains' walls are taken to scatter every phonon. The conductivity in grains includes 0.39 W/(m K) of tunnelling, which was calculated again with the walls' scattering added to the modes' widths. The values by axis within one grain include tunnelling.", "Tunnelling isn't calculated again for the mean values without four-phonon scattering and with one isotope of each element, but is held at 0.39 W/(m K).", "By the fitted force constants, the lowest optical mode at Γ is 91 cm⁻¹, with 59% of its kinetic energy on Ir and 29% on Sb; and the lowest mode of the waves that double the cell, at the zone-boundary point q = (0, 0, 1), is 64 cm⁻¹, moving the atoms mostly perpendicular to c, with 51% of its kinetic energy on Ir, 17% on Sb, 16% on In and 15% on Nb. A mode can be low because its atoms are heavy, so these shares needn't show which atom is held most loosely.", "A separate calculation of its harmonic spectrum, by frozen waves, found no imaginary mode at its own wavevectors."]}, "run_times": {"this_property": ["Drawing of randomly displaced supercells: 2 s on 4 vCPUs (AMD EPYC).", "r²SCAN single point, 112 runs: from 8 s (36 atoms, 12 k-points) to 46 s (60 atoms, 16 k-points) on 16 vCPUs (AMD EPYC), summing to 40 min.", "r²SCAN single point, 10 runs (36 atoms, 9 k-points): 33 to 39 s each on 4 vCPUs (AMD EPYC), summing to 6.0 min.", "r²SCAN DFPT permittivity and Born charges with their ground state (12 atoms, 144 k-points, further k-points of its own for the field's response): 69 s on 16 vCPUs (AMD EPYC).", "phono3py and FourPhonon, phonon Boltzmann transport with three-phonon scattering and randomly sampled four-phonon processes, after a fit of force constants to given forces (12 atoms, 810 three-phonon q-points): 4.8 min on 16 vCPUs (AMD EPYC).", "Together these used 13 vCPU-hours."]}}